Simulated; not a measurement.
{"formula": "MgHg3S4", "space_group": "P-43m", "property": "electronic permittivity and Born charges", "method": {"name": "HSE06 perturbation theory, with the ions held, on the structure from r²SCAN+rVV10", "program": "dft", "known_error": "In our tests of HSE06 on 19 crystals without moments, the electronic permittivity was typically 2% from the measured one, and at worst 35% too low."}, "notes": ["The indices and the reflectance, at normal incidence, hold well below the gap and above the vibrations, and the polarisability is by Clausius and Mossotti's relation.", "Tensors have x along a and y in the plane of a and b, and a Born tensor is that of the atom at its site's listed position, with a row for each direction of the field.", "The structure's stability wasn't tested in HSE06.", "The values leave out spin–orbit coupling.", "The remaining notes are on the crystal's structure and ground state.", "Without spin–orbit coupling, a narrow gap in r²SCAN+rVV10 of a compound of Sb, Te, Hg or Tl can be too wide as well as too narrow."], "caution": "Some of these results are doubtful; see the notes after them.", "structure": {"cell": {"a": 5.83}, "sites": [["Mg", "1a", 0, 0, 0], ["Hg", "3c", 0, 0.5, 0.5], ["S", "4e", 0.2422, 0.2422, 0.2422]], "relaxed_in": "r²SCAN+rVV10", "starting_structure": "a calculated one from the Alexandria database"}, "values": {"electronic_permittivity": 6.34, "refractive_index": 2.52, "principal_refractive_indices": [2.518, 2.518, 2.518], "birefringence": 0.0, "reflectance_below_the_gap": 0.186, "electronic_polarisability_Å3_per_formula_unit": 30.3, "electronic_permittivity_tensor": [[6.34, 0, 0], [0, 6.34, 0], [0, 0, 6.34]], "born_charges_e": [{"site": "Mg", "mean": 1.88}, {"site": "Hg", "mean": 2.66, "tensor": [[2.89, 0, 0], [0, 2.55, 0], [0, 0, 2.55]]}, {"site": "S", "mean": -2.47, "tensor": [[-2.47, 0.15, 0.15], [0.15, -2.47, 0.15], [0.15, 0.15, -2.47]]}]}, "ground_state": {"method": "r²SCAN+rVV10", "program": "dft", "energy_above_hull_meV_per_atom": 54, "magnetic_order": "none"}, "notes_on_the_results": {"notes": ["Where the gap without exact exchange is narrow or closed, as it is here, HSE06's electronic permittivity can be far off."]}, "run_times": {"this_property": ["HSE06 single point (8 atoms, 54 k-points): 14 s on 16 vCPUs (AMD EPYC).", "HSE06 DFPT permittivity and Born charges with their ground state (8 atoms, 54 k-points, 96-point k-mesh for the field's response in a reduced basis, 2×2×2 k-mesh for the exact exchange in that response): 7.5 min on 32 vCPUs (AMD EPYC).", "Together these used 4.1 vCPU-hours."]}}